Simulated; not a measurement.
{"formula": "TlF3", "space_group": "Pnma", "property": "elastic stiffness", "method": {"name": "r²SCAN, from the stresses under strains of about 1% with the atoms relaxed, at 0 K", "program": "our DFT code", "known_error": "In our tests of r²SCAN on semiconductors and insulators without moments, the bulk modulus was typically 6% from the measured one (167 crystals), and the shear modulus 4%, mostly too high (57)."}, "notes": ["The constants are the independent ones, in Voigt's notation, with x along a and y in the plane of a and b.", "The first three moduli are a polycrystal's, as Hill's means of Reuss's and Voigt's bounds, and they give the sound speeds and the Debye temperature. The hydrostatic bulk modulus is a single crystal's, in the limit of zero pressure. The minimum conductivity is Cahill's estimate of what vibrations alone would carry in the same solid fully disordered, at high temperature, and isn't the crystal's.", "An elastically stable crystal can still have unstable vibrations.", "The values leave out spin–orbit coupling.", "The remaining notes are on the crystal's structure and ground state.", "The gap of a halide in r²SCAN is typically 25 to 35% too narrow, by our tests."], "caution": "The crystal's structure or ground state is in some doubt; see the notes after the results.", "structure": {"cell": {"a": 5.908, "b": 7.023, "c": 4.828}, "sites": [["Tl", "4c", 0.1296, 0.25, 0.04], ["F", "4c", 0.464, 0.25, 0.8682], ["F", "8d", 0.1627, 0.5675, 0.8405]], "relaxed_in": "r²SCAN", "starting_structure": "a measured one from the Crystallography Open Database"}, "values": {"bulk_modulus_GPa": 73.5, "shear_modulus_GPa": 34.7, "young_modulus_GPa": 90.0, "poisson_ratio": 0.3, "elastically_stable": true, "elastic_constants_GPa": {"C11": 162, "C12": 67.3, "C13": 80.9, "C22": 121, "C23": 37.2, "C33": 82.1, "C44": 29.1, "C55": 79.3, "C66": 29.3}, "density_g_per_cm3": 8.67, "hydrostatic_bulk_modulus_GPa": 65.2, "bulk_modulus_bounds_GPa": [65.2, 81.9], "shear_modulus_bounds_GPa": [29.9, 39.6], "universal_anisotropy_index": 1.9, "bulk_over_shear_modulus": 2.12, "young_moduli_along_x_y_z_GPa": [73.6, 93.3, 41.6], "linear_compressibilities_along_x_y_z_per_TPa": [-1.98, 5.81, 11.5], "longitudinal_sound_speed_km_per_s": 3.72, "transverse_sound_speed_km_per_s": 2.0, "mean_sound_speed_km_per_s": 2.23, "debye_temperature_K": 286, "minimum_lattice_thermal_conductivity_W_per_m_K": 0.8}, "measured": ["Measured: density 8.65 g/cm³ (298 K).", "Measured: density 8.65 g/cm³ (orthorhombic)."], "ground_state": {"method": "r²SCAN", "program": "our DFT code", "energy_above_hull_meV_per_atom": 0, "magnetic_order": "none"}, "notes_on_the_results": {"notes": ["The remaining notes are on the crystal's structure and ground state.", "Only estimates put some other structures of this formula higher, so one may still be lower. They rest partly on a stored DFT result in VASP's r²SCAN, shifted by a fit to the scale of our DFT code's r²SCAN, and partly on a structure that a learned potential relaxed, and DFT didn't."]}, "run_times": {"this_property": ["Our DFT code, r²SCAN relaxation in a fixed cell for the elastic constants, 7 runs (16 atoms, 96 k-points): from 7 s (1 step) to 16 s (5 steps) on 16 vCPUs (AMD EPYC), summing to 82 s."]}}